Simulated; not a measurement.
{"formula": "Cs5NpO5", "space_group": "C2/m", "property": "plasma frequency and Fermi velocity", "method": {"name": "r²SCAN+U (U = 1 eV on Np)", "program": "The DFT code and BoltzTraP2 26.3.1", "known_error": "In our tests on 28 metals, its plasma frequencies missed the measured ones by 13% in the median and were mostly too high, most of all in the magnets Fe and FeSn, at 1.7 and 2.6 times the measured."}, "notes": ["In reality an actinide's 5f bands are much changed by spin–orbit coupling and by correlation, which are left out, so these figures are only a rough guide wherever those bands reach the Fermi level.", "These figures depend on the U, and this method can leave a real Mott insulator metallic.", "These are the figures of the magnetic order that is given, and can change much with that order.", "The remaining notes are on the crystal's structure and ground state.", "The ground state's moments on neptunium are the spins alone, without the orbital moments that spin–orbit coupling brings. The real moments on neptunium, and their order, may be quite different, or they may vanish.", "r²SCAN+U can choose the wrong magnetic order, or give one to a crystal that really has none."], "caution": "Some of these results are doubtful; see the notes after them.", "values": {"plasma_frequency_eV": null, "rms_fermi_velocity_1e5_m_per_s": null, "resistivity_times_mean_free_path_1e-16_ohm_m2": null}, "structure": {"cell": {"a": 15.311, "b": 4.508, "c": 10.156, "beta": 101.19}, "sites": [["Cs", "2a", 0, 0, 0], ["Cs", "4i", 0.3456, 0, 0.6437], ["Cs", "4i", 0.3649, 0, 0.2512], ["Np", "2c", 0, 0, 0.5], ["O", "2d", 0, 0.5, 0.5], ["O", "4i", -0.0061, 0, 0.6984], ["O", "4i", 0.1335, 0, 0.5487]], "relaxed_in": "r²SCAN+U (U = 1 eV on Np)", "starting_structure": "a guess, made by putting other elements into another crystal's structure, and relaxing or resizing it with learned potentials"}, "ground_state": {"method": "r²SCAN+U", "program": "dft", "energy_above_hull_meV_per_atom": 10, "magnetic_order": "antiferromagnetic"}, "notes_on_the_results": {"notes": ["The sums over the Fermi surface are at 300 K, without spin–orbit coupling. The plasma frequency is Drude's, unscreened. All electrons are taken to have one mean free path λ, which isn't calculated. Correlations that make electrons heavier are left out. The figures below failed a check, so they are only a guide, and aren't given as values.", "The plasma frequency is 0.86 eV along a, 0.33 along b and 0.05 normal to the ab plane, with a root mean square of 0.53. The root-mean-square velocity is 2.59 × 10⁵ m/s. On their own k-mesh, these sums have 0.050 states per eV and atom at the Fermi level.", "The resistivity times λ is 202 × 10⁻¹⁶ Ω m² along a, 1000 along b and 59000 normal to the ab plane, with a harmonic mean of 506. A product of over 999 isn't given as a value, since it is only rough, and the k-mesh's noise can make it far too low.", "A plasma frequency under 0.2 eV may be mostly the k-mesh's noise.", "These figures fail our check of the slopes at some points, where the interpolated ones are about 6% too shallow.", "The remaining notes are on the crystal's structure and ground state.", "The crystal comes out as a metal with its U, which suits insulators: a U favours moments, and an order of charges or orbitals that would open a gap can be missed."]}, "run_times": {"this_property": ["r²SCAN+U single point with band energies, 32 runs (22 atoms, 144 k-points, spin-polarised): from 4.9 min (bands at 61 k-points) to 20 min (bands at 641 k-points) on 16 vCPUs, summing to 6.2 h.", "BoltzTraP2, band interpolation and Boltzmann transport, 4 runs (22 atoms, 4 bands): from 2 s (176 irreducible k-points) to 5 s (1,216 irreducible k-points) on 4 vCPUs, summing to 13 s.", "BoltzTraP2, band interpolation and Boltzmann transport, 2 runs (22 atoms, 4 bands): 27 s (3,602 irreducible k-points) and 2.9 min (10,247 irreducible k-points) on 32 vCPUs.", "Together these used 101 vCPU-hours."]}}